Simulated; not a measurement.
{"formula": "NaPuF5", "space_group": "P-1", "property": "magnetic ground state among collinear orders", "method": {"name": "r²SCAN+U (U = 1 eV on Pu)", "program": "dft", "known_error": "Our tests don't give its error for the magnetic order of a compound of Np or Pu, and it can choose the wrong order, or give one to a crystal that really has none."}, "notes": ["The moments are spins alone, and a site's is that within a sphere whose radius is about 0.4 of its atom's shortest bond.", "A label such as Pu2 counts that element's sites, in the structure's order.", "The values with spin–orbit coupling rest on a further run, with no atom moved and the spins started along c. All the others leave it out. A small change in an actinide's spin doesn't show that the coupling matters little.", "The moments on plutonium are the spins alone, without the orbital moment, which opposes the spin and is usually as large or larger. The real moments on plutonium, and their order, may be quite different, or they may vanish."], "caution": "Some of these results are doubtful; see the notes after them.", "structure": {"cell": {"a": 3.975, "b": 5.447, "c": 10.217, "alpha": 117.39, "beta": 93.54, "gamma": 91.23}, "sites": [["Na", "2i", 0.56, 0.1943, 0.7211], ["Pu", "1a", 0, 0, 0], ["Pu", "1g", 0, 0.5, 0.5], ["F", "2i", -0.0045, 0.8495, 0.7387], ["F", "2i", 0.049, 0.2754, 0.6255], ["F", "2i", 0.4874, 0.9068, 0.088], ["F", "2i", 0.1304, 0.4281, 0.1076], ["F", "2i", 0.4941, 0.7474, 0.5415]], "relaxed_in": "r²SCAN+U (U = 1 eV on Pu)", "starting_structure": "a calculated one from the Alexandria database"}, "values": {"magnetic_order": "ferromagnetic", "kind_of_order_is_decided_in_this_method": false, "net_moment_μB_per_formula_unit": 4.0, "magnetisation_T": 0.48, "site_moments_μB": {"Pu2": 3.49, "Pu1": 3.46}, "with_spin_orbit": {"sizes_of_spin_moments_μB": {"Pu": 3.33}, "net_spin_moment_μB_per_formula_unit": 3.85}, "without_it_on_the_same_k_points": {"sizes_of_spin_moments_μB": {"Pu": 3.48}, "net_spin_moment_μB_per_formula_unit": 4.0}, "list_of_orders": [{"order": "spins opposed in none of the Pu2–Pu2 pairs at 3.98 Å, none of the Pu1–Pu1 pairs at 3.98 Å and half of the Pu1–Pu2 pairs at 4.55 Å", "energy_meV_per_magnetic_atom": -52}, {"order": "spins opposed in none of the Pu2–Pu2 pairs at 3.98 Å, none of the Pu1–Pu1 pairs at 3.98 Å and all of the Pu1–Pu2 pairs at 4.55 Å", "energy_meV_per_magnetic_atom": -52}, {"order": "spins opposed in all of the Pu2–Pu2 pairs at 3.98 Å, all of the Pu1–Pu1 pairs at 3.98 Å and none of the Pu1–Pu2 pairs at 4.55 Å", "energy_meV_per_magnetic_atom": -52}, {"order": "parallel spins", "energy_meV_per_magnetic_atom": 0}]}, "ground_state": {"method": "r²SCAN+U", "program": "dft", "energy_above_hull_meV_per_atom": 61}, "notes_on_the_results": {"notes": ["By their coarse meshes of k-points, the list's energies can be several meV off.", "The crystal's relaxation moved far from the starting structure.", "The magnetic order is undecided, since the lowest states are too close to rank with confidence. One of them has opposed spins and no net moment, and the values are for another. The pairs that F bridges at over 140° are Pu–F–Pu at 4.55 Å (150°).", "This is the lowest state found from 19 collinear starts. The list's distances and energies, per Pu, are from rougher runs with fewer k-points, on the structure relaxed from parallel spins. With the full k-points, and relaxed only where that promised a gain, the best other state lies 0.2 meV per Pu higher. The list leaves out further states, from −52 up.", "The rougher runs and the final ones disagree by far more than their k-points explain, so they probably reached different fillings of the orbitals. So the differences from parallel spins in the list aren't couplings of the spins, and the order is in doubt.", "The electrons with a U may settle in several states, and this is the lowest that a search found in this cell."]}}